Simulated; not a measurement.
{"material": "amorphous SiO₂/largely crystalline HfO₂ with an oxide layer of 75% Ge and 25% B", "family": "dipole layers between amorphous silica and largely crystalline hafnia", "design": {"dopant": "Ge", "codopant": "B", "share": 25}, "added_cations_1e14_per_cm2": {"B": 1.81, "Ge": 5.44}, "method": "Learned potentials made this structure. NEP89 quenched the two films, and PET-MAD relaxed them, and then, with every mass set to 25 u, melted the middle of the stack at 5000 K, held it at 3200 K for 4.5 ps, cooled it to 1400 K in 9 ps and then to 100 K, and relaxed it. r²SCAN at 500 eV (PAW, Γ point, dipole correction) then relaxed it for up to 12 steps, towards 0.12 eV/Å. Atoms tagged 0 stayed where the potentials put them, and those tagged 2 moved as one body. The undoped stacks' and crystalline oxides' values were calculated beforehand in the DFT code, with the same PAW files. A threshold shift is the vacuum step of a blank, which is the same stack with a layer of HfO₂, less this stack's.", "check_against_measurements": "This method missed its check: for six elements, differences between mean shifts were 0.32 V off, where 0.25 was allowed and predicting no change gives 0.44. That supports a large change's direction, and not its size. The other quantities are unchecked. No measured shift was compared for B. No measured shift was compared for Ge.", "limits": "There is no silicon channel, gate metal or fixed charge, and the layer was put at the interface by hand. The potentials have no explicit long-range electrostatics. PET-MAD's energies favour large dipoles more than r²SCAN's do, so it probably exaggerates differences between layers. The slab's free faces can set its gap. The melt's height is fixed by an assumed volume for each oxide, which the added thickness mostly repeats.", "note": "This is one small glass. Its step scatters from glass to glass by 0.6 to 1.2 V, depending on the layer, so only the mean of many is a prediction. A state's shares are as the DFT code divides it among the atoms, and another division would give other shares.", "zero_of_the_shifts": "The blank only adds HfO₂ to HfO₂, which should shift nothing, yet its vacuum step lies 0.26 ± 0.05 V from that of the stack with no layer, for an unknown cause. So the zero of these shifts is unsure by about that much, and those from the blank were mostly more negative than the measured ones. This layer's mean shift is negative from the blank and positive from the stack with no layer, so the calculation doesn't show which way it moves a threshold.", "threshold_shift_of_all_cells_V": {"mean": -0.161, "standard_error": 0.087, "cells": 124, "mean_from_the_stack_with_no_layer": 0.099}, "r2SCAN": {"vacuum_step_hafnia_less_silica_eV": -0.85, "slab_gap_eV": 3.982, "highest_filled_state_shares": {"O": 0.96, "Si": 0.0, "Hf": 0.04, "Ge": 0.0, "B": 0.0}, "lowest_empty_state_shares": {"O": 0.53, "Si": 0.01, "Hf": 0.23, "Ge": 0.22, "B": 0.01}, "threshold_shift_V": -0.852, "largest_force_left_eV_per_angstrom": 0.108, "dopants": {"B": {"effective_coordination_number": 2.96, "oxygen_bond_angstrom": 1.362, "share_of_its_oxygens_on_Si": 0.17, "share_of_its_oxygens_on_Hf": 0.83}, "Ge": {"effective_coordination_number": 3.94, "oxygen_bond_angstrom": 1.749, "share_of_its_oxygens_on_Si": 0.15, "share_of_its_oxygens_on_Hf": 0.7}}, "Si_O_Si_bridges": 46, "oxygens_on_one_Si": 4, "O_O_bonds": 0}, "structure_from_the_learned_potentials": {"cell_angstrom": [10.5, 10.5, 29.0], "elements": "O O O O O Si Si Si Si O Si Si O O O O O O O O Si Si O O Si Si O O O O Si O O Si Si O O Si O O Si Si Si Si O Si O O O O O O Si Si O O O Si O O O O O Si O O O O O Si O O Hf O Hf Hf Hf Hf O O O O O O O O O O O Hf O O O O O O O O O O O O O O Hf Hf Hf O O O O O Hf Hf Hf O O O O O Hf Hf Hf Hf Hf Hf O Hf O Hf Hf O O O O O Hf Hf O O Hf O O O O O O Ge O Ge O O O O Ge O Ge O O B Ge O O Ge O B O", "tags": "01101001111001001110010101100011110000111111101110000111000000000011100122111121112121122122212112121221121221212121121212212222112211112122211211111111111111111111111", "positions_angstrom": [[1.5, 6.109, 8.608], [10.004, 1.982, 11.872], [9.464, 9.742, 11.785], [9.453, 1.032, 5.281], [10.419, 7.369, 12.275], [4.208, 8.184, 6.286], [9.647, 2.476, 6.076], [9.436, 6.236, 11.653], [0.257, 8.788, 11.538], [3.736, 9.192, 10.452], [7.469, 3.978, 9.536], [3.072, 6.487, 8.474], [7.533, 4.379, 7.977], [9.784, 4.752, 12.212], [8.498, 3.562, 5.662], [2.8, 2.696, 7.6], [2.305, 1.542, 9.91], [1.128, 3.646, 10.807], [5.611, 7.526, 11.308], [9.347, 2.106, 7.639], [7.524, 4.675, 6.39], [10.077, 3.489, 11.234], [7.769, 8.031, 7.719], [3.72, 3.57, 11.143], [6.704, 9.218, 7.749], [0.206, 7.043, 9.006], [7.91, 6.571, 12.073], [3.265, 4.152, 5.515], [8.193, 6.123, 6.006], [9.105, 8.671, 5.479], [2.37, 2.649, 11.091], [5.742, 2.719, 12.557], [9.178, 0.668, 9.758], [6.317, 1.802, 11.356], [9.963, 10.041, 5.792], [0.976, 9.902, 5.273], [5.645, 8.907, 6.564], [2.952, 1.328, 8.464], [5.308, 0.584, 11.106], [2.315, 1.832, 12.474], [6.45, 6.163, 11.518], [4.018, 7.71, 11.05], [9.082, 0.739, 11.356], [4.638, 3.895, 12.46], [9.668, 6.268, 10.012], [2.338, 2.895, 6.043], [7.637, 1.094, 11.918], [3.588, 6.588, 9.992], [6.745, 5.258, 10.214], [3.351, 7.867, 7.639], [0.69, 3.065, 5.911], [9.98, 10.101, 7.414], [4.397, 5.188, 6.154], [4.872, 10.183, 9.856], [5.968, 9.21, 9.187], [5.463, 5.288, 12.486], [5.934, 4.643, 5.951], [2.359, 10.478, 5.888], [3.961, 5.355, 7.722], [3.424, 9.337, 5.466], [2.252, 0.192, 7.52], [2.692, 1.472, 5.293], [4.458, 0.77, 8.728], [8.807, 7.499, 6.612], [10.143, 7.243, 7.476], [4.354, 6.725, 5.539], [0.568, 8.382, 9.95], [8.963, 3.616, 10.066], [6.59, 2.669, 9.993], [9.003, 0.622, 8.196], [7.481, 0.161, 7.766], [1.399, 9.63, 12.31], [3.94, 5.012, 23.299], [5.09, 3.261, 23.723], [8.869, 8.335, 19.916], [6.041, 1.4, 19.214], [0.434, 4.987, 19.535], [2.096, 8.417, 19.35], [10.34, 3.27, 23.727], [9.347, 10.227, 20.269], [0.942, 4.805, 17.651], [0.331, 1.527, 18.415], [2.648, 3.268, 23.674], [10.032, 5.146, 15.239], [5.411, 5.012, 21.909], [1.448, 3.305, 20.126], [1.43, 6.699, 20.088], [5.41, 8.514, 21.907], [10.337, 10.269, 23.722], [4.079, 0.638, 16.947], [7.895, 10.268, 23.673], [7.937, 8.518, 21.715], [5.411, 1.515, 21.904], [7.985, 1.338, 18.269], [2.646, 10.265, 23.67], [9.886, 7.302, 16.315], [2.565, 1.963, 17.436], [2.69, 1.52, 21.715], [2.106, 7.938, 15.122], [2.688, 8.519, 21.71], [5.52, 2.31, 17.467], [5.088, 10.264, 23.72], [5.085, 6.762, 23.722], [9.311, 3.708, 19.708], [5.501, 6.203, 15.616], [1.276, 10.27, 22.197], [2.191, 1.563, 19.446], [7.939, 5.016, 21.718], [10.336, 6.766, 23.723], [4.424, 1.611, 15.255], [7.894, 6.771, 23.673], [3.143, 7.473, 12.403], [6.529, 3.264, 22.198], [9.383, 1.576, 19.746], [1.279, 3.271, 22.199], [3.996, 8.414, 19.252], [6.847, 6.919, 19.991], [7.94, 1.52, 21.716], [6.505, 10.116, 20.074], [7.898, 3.268, 23.674], [1.219, 5.875, 16.055], [3.938, 8.513, 23.296], [9.188, 8.517, 23.301], [7.725, 5.033, 19.489], [6.525, 6.764, 22.198], [9.192, 5.016, 23.302], [2.644, 6.769, 23.666], [3.944, 1.514, 23.298], [1.781, 3.868, 15.215], [0.981, 2.29, 16.238], [6.527, 10.265, 22.197], [0.16, 8.519, 21.911], [4.085, 1.009, 19.157], [6.601, 3.26, 19.999], [3.3, 5.546, 15.418], [7.991, 8.512, 18.102], [9.192, 1.519, 23.302], [5.829, 8.428, 18.674], [0.162, 1.523, 21.911], [2.689, 5.014, 21.713], [1.274, 6.768, 22.194], [9.29, 10.205, 16.214], [5.504, 6.948, 17.378], [0.16, 5.018, 21.909], [1.624, 10.26, 20.082], [5.883, 4.22, 15.376], [2.026, 7.402, 17.364], [9.477, 8.777, 17.174], [5.674, 10.116, 17.554], [5.811, 2.561, 15.73], [8.056, 5.2, 17.528], [2.747, 9.58, 16.854], [0.045, 8.698, 18.556], [3.623, 3.894, 13.698], [2.021, 0.398, 13.381], [9.546, 2.505, 16.219], [8.684, 5.888, 16.036], [1.227, 0.929, 14.843], [9.38, 6.334, 19.726], [2.985, 4.383, 14.763], [3.428, 8.304, 13.914], [3.479, 10.041, 13.845], [4.902, 7.765, 14.563], [8.436, 1.233, 16.532], [7.402, 6.556, 15.132], [2.343, 8.368, 16.451], [7.17, 1.489, 15.382]]}, "structure_after_r2SCAN": {"cell_angstrom": [10.5, 10.5, 29.0], "elements": "O O O O O Si Si Si Si O Si Si O O O O O O O O Si Si O O Si Si O O O O Si O O Si Si O O Si O O Si Si Si Si O Si O O O O O O Si Si O O O Si O O O O O Si O O O O O Si O O Hf O Hf Hf Hf Hf O O O O O O O O O O O Hf O O O O O O O O O O O O O O Hf Hf Hf O O O O O Hf Hf Hf O O O O O Hf Hf Hf Hf Hf Hf O Hf O Hf Hf O O O O O Hf Hf O O Hf O O O O O O Ge O Ge O O O O Ge O Ge O O B Ge O O Ge O B O", "tags": "01101001111001001110010101100011110000111111101110000111000000000011100122111121112121122122212112121221121221212121121212212222112211112122211211111111111111111111111", "positions_angstrom": [[1.5, 6.109, 8.608], [10.039, 1.978, 11.864], [9.644, 9.728, 11.8], [9.453, 1.032, 5.281], [10.539, 7.327, 12.27], [4.208, 8.184, 6.286], [9.647, 2.476, 6.076], [9.501, 6.244, 11.657], [0.408, 8.747, 11.559], [3.798, 9.168, 10.495], [7.615, 3.924, 9.52], [3.072, 6.487, 8.474], [7.533, 4.379, 7.977], [9.799, 4.742, 12.191], [8.498, 3.562, 5.662], [2.8, 2.696, 7.6], [2.33, 1.554, 9.92], [1.256, 3.637, 10.952], [5.706, 7.456, 11.212], [9.347, 2.106, 7.639], [7.524, 4.675, 6.39], [10.172, 3.482, 11.241], [7.769, 8.031, 7.719], [3.853, 3.499, 11.189], [6.704, 9.218, 7.749], [0.226, 7.058, 9.006], [7.987, 6.612, 12.092], [3.265, 4.152, 5.515], [8.193, 6.123, 6.006], [9.105, 8.671, 5.479], [2.483, 2.597, 11.156], [6.027, 2.743, 12.464], [9.262, 0.626, 9.746], [6.468, 1.734, 11.294], [9.963, 10.041, 5.792], [0.976, 9.902, 5.273], [5.645, 8.907, 6.564], [2.952, 1.328, 8.464], [5.336, 0.621, 11.081], [2.452, 1.712, 12.495], [6.558, 6.128, 11.532], [4.106, 7.668, 11.042], [9.192, 0.688, 11.346], [4.84, 3.827, 12.455], [9.681, 6.304, 10.012], [2.338, 2.895, 6.043], [7.71, 0.914, 11.869], [3.598, 6.584, 9.984], [6.883, 5.14, 10.297], [3.351, 7.867, 7.639], [0.69, 3.065, 5.911], [9.98, 10.101, 7.414], [4.397, 5.188, 6.154], [4.885, 10.187, 9.861], [5.976, 9.214, 9.185], [5.576, 5.275, 12.53], [5.934, 4.643, 5.951], [2.359, 10.478, 5.888], [3.961, 5.355, 7.722], [3.424, 9.337, 5.466], [2.252, 0.192, 7.52], [2.692, 1.472, 5.293], [4.458, 0.77, 8.728], [8.807, 7.499, 6.612], [10.143, 7.243, 7.476], [4.354, 6.725, 5.539], [0.666, 8.368, 9.951], [9.145, 3.623, 9.987], [6.802, 2.556, 9.916], [9.003, 0.622, 8.196], [7.481, 0.161, 7.766], [1.569, 9.528, 12.358], [4.359, 4.704, 23.33], [5.509, 2.953, 23.755], [9.267, 8.049, 19.94], [6.42, 1.099, 19.243], [0.84, 4.688, 19.577], [2.484, 8.114, 19.391], [10.758, 2.963, 23.759], [9.776, 9.929, 20.326], [1.314, 4.509, 17.676], [0.711, 1.258, 18.491], [3.066, 2.961, 23.706], [10.406, 4.871, 15.268], [5.829, 4.704, 21.941], [1.874, 3.023, 20.158], [1.845, 6.391, 20.118], [5.828, 8.206, 21.938], [10.755, 9.962, 23.754], [4.461, 0.39, 16.967], [8.313, 9.96, 23.704], [8.355, 8.21, 21.747], [5.83, 1.208, 21.936], [8.365, 1.003, 18.299], [3.064, 9.958, 23.701], [10.252, 7.028, 16.352], [2.942, 1.682, 17.473], [3.108, 1.213, 21.746], [2.418, 7.726, 15.155], [3.106, 8.212, 21.742], [5.915, 2.061, 17.509], [5.506, 9.956, 23.751], [5.503, 6.454, 23.754], [9.722, 3.419, 19.734], [5.854, 6.011, 15.577], [1.694, 9.963, 22.228], [2.578, 1.266, 19.488], [8.357, 4.709, 21.749], [10.754, 6.459, 23.755], [4.825, 1.367, 15.282], [8.312, 6.463, 23.704], [3.332, 7.374, 12.436], [6.947, 2.957, 22.229], [9.725, 1.275, 19.791], [1.697, 2.963, 22.23], [4.379, 8.12, 19.248], [7.235, 6.626, 20.006], [8.358, 1.212, 21.748], [6.922, 9.809, 20.098], [8.316, 2.96, 23.706], [1.577, 5.639, 16.1], [4.356, 8.206, 23.327], [9.607, 8.209, 23.332], [8.133, 4.739, 19.522], [6.943, 6.456, 22.23], [9.61, 4.709, 23.333], [3.062, 6.461, 23.697], [4.362, 1.206, 23.33], [2.157, 3.658, 15.295], [1.33, 2.131, 16.36], [6.945, 9.958, 22.229], [0.578, 8.212, 21.942], [4.474, 0.737, 19.183], [7.034, 2.948, 20.032], [3.668, 5.35, 15.448], [8.38, 8.226, 18.124], [9.61, 1.212, 23.333], [6.218, 8.154, 18.695], [0.58, 1.215, 21.943], [3.108, 4.706, 21.744], [1.692, 6.46, 22.226], [9.635, 9.931, 16.222], [5.897, 6.725, 17.339], [0.578, 4.71, 21.94], [2.043, 9.956, 20.114], [6.205, 4.007, 15.431], [2.416, 7.152, 17.397], [9.855, 8.514, 17.196], [6.057, 9.865, 17.604], [6.188, 2.341, 15.776], [8.448, 4.94, 17.559], [3.152, 9.329, 16.854], [0.437, 8.43, 18.568], [3.935, 3.66, 13.754], [2.254, 0.266, 13.422], [9.892, 2.263, 16.331], [9.047, 5.617, 16.053], [1.543, 0.792, 14.923], [9.786, 6.045, 19.778], [3.34, 4.179, 14.824], [3.708, 8.154, 13.954], [3.721, 9.892, 13.829], [5.201, 7.607, 14.567], [8.8, 0.963, 16.56], [7.779, 6.287, 15.126], [2.71, 8.122, 16.482], [7.56, 1.287, 15.4]]}, "run_times": ["melt and quench of 2 cells with the learned potential PET-MAD, 64 runs (167 atoms): 2,628 to 5,734 s each on 4 vCPUs (AMD EPYC, Intel Xeon).", "r²SCAN relaxation, 127 runs (167 atoms): 89 to 947 s each on 16 vCPUs (AMD EPYC, Intel Xeon).", "HSE06 single point, 4 runs (167 atoms): 550 to 1,149 s each on 16 vCPUs (AMD EPYC, Intel Xeon)."]}